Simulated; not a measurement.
{"formula": "Ca2LaZn6", "space_group": "P6/mmm", "property": "orbital make-up of the electronic states", "method": {"name": "r²SCAN, with Löwdin's projections of the states", "program": "our DFT code", "known_error": "In our tests on 61 crystals, our DFT code and VASP agreed within 0.05 eV on a centre and 1 point on a share nine times in ten, but another choice of orbitals often changes a share by 10 to 60% of itself, and typically moves a centre by 0.1 eV, or by 0.3 for an early metal's d and 0.7 for a metal's p."}, "notes": ["Our DFT code projects the states on free atoms' orbitals, made orthogonal by Löwdin's method, and our own script averages over energy, so counts and shares are approximate.", "A shell's centre is the mean energy of the middle 80% of its filled states, over all its element's atoms, and its marks are the means around their 10% and 90% points. Its count includes its share of the bonds, so a formally empty shell has one too.", "In our tests against measurement (in arXiv:1505.05245 and arXiv:2007.11150), r²SCAN put the d states of Zn and Cd 1.6 to 3.2 eV too high.", "Energies are from the Fermi level, and states are counted down to −12 eV, or −17 for La 5d and Zn 3d. A shell may have gaps between its marks, so its centre is a mean and needn't be a level. Weight in a distant band can pull a mark far out, and the centre too.", "Densities of states are of both spins, and are converged to about 5%, except beside narrow peaks and in dips. Those at the Fermi level are averaged over about 0.1 eV, so beside a steep edge they take in its tail.", "The empty d shell of Ca is projected on for the shares, and not for the counts.", "The d shells of Ca and La are wide enough to take in part of the neighbours' states, so their weight in the filled states and at the Fermi level can be too high.", "The f shell of La is empty in the free atom, so its count is mixed in from other states, and its weight in the filled states and at the Fermi level depends much on the projection."], "caution": "Some of these results are doubtful; see the notes after them.", "structure": {"cell": {"a": 7.712, "c": 3.873}, "sites": [["Ca", "2c", "1/3", "2/3", 0], ["La", "1a", 0, 0, 0], ["Zn", "6k", 0.337, 0, 0.5]], "relaxed_in": "r²SCAN", "starting_structure": "a calculated one from the Alexandria database"}, "values": {"filled_shells": {"La 5d": {"electrons_per_atom": 2.9, "centre_eV": -1.9, "lower_mark_eV": -5.5, "upper_mark_eV": -0.2}, "La 4f": {"electrons_per_atom": 0.2, "centre_eV": -1.11, "lower_mark_eV": -4.5, "upper_mark_eV": -0.1}, "Zn 3d": {"electrons_per_atom": 10.0, "centre_eV": -7.34, "lower_mark_eV": -7.7, "upper_mark_eV": -7.0}}, "states_at_the_fermi_level_per_eV_per_atom": 0.66, "mean_states_per_eV_per_atom_in_ranges_from_the_fermi_level": {"−1.5 to 0 eV": 0.51, "−0.3 to 0 eV": 0.62, "0 to 0.3 eV": 0.78, "0 to 1.5 eV": 0.58}, "shares_at_the_fermi_level_percent": {"Ca 3d": 23, "La 5d": 23, "La 4f": 3, "Zn 3d": 1, "the rest": 50}, "states_at_the_fermi_level_per_eV_per_atom_of_its_element": {"Ca 3d": 0.69, "La 5d": 1.36, "La 4f": 0.17, "Zn 3d": 0.007}}, "ground_state": {"method": "r²SCAN", "program": "our DFT code", "energy_above_hull_meV_per_atom": 28, "magnetic_order": "none"}, "notes_on_the_results": {"notes": ["Within 1.5 eV of the Fermi level the density of states, per eV and atom and averaged over about 0.1 eV, is highest (0.83) at +0.15 eV. Within 1.5 eV of the Fermi level it is lowest (0.31) at the lower end of that range.", "The rest of the states lies in shells that aren't named, such as most elements' outer s, or in no orbital, as between the atoms. At the Fermi level it is so large that the named shells are a poor description. Most metals' empty p shells aren't projected on, so their neighbours' counts and shares take in part of that weight."]}, "run_times": {"this_property": ["Our DFT code, r²SCAN single point with density of states, 2 runs (9 atoms, 324 k-points, 1,700-point k-mesh for the density of states): 13 to 14 s each on 16 vCPUs (AMD EPYC).", "Of these, the runs added for the analysis of the shells (methods run: r²SCAN) used 3.5 vCPU-minutes.", "Of these, the runs added for the analysis of the Fermi level (methods run: r²SCAN) used 3.7 vCPU-minutes.", "A calculation may also rest on runs that weren't added for it."]}}